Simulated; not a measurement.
{"series": "Knocking Si, kicked with any ligands of its own, off bare Si(100), with buckled dimers (p(2×2)), along the normal, after a modification (added HCl)", "what_changes": "the coverage, and with it the site", "about": "These values are gathered from the members' own records, and the series may have further members that aren't given here. A pair of members is compared in the methods that have both. The methods disagree on it if two put it in opposite orders, each by more than any stated margin, and it's otherwise too close to tell if one is within that margin. Signs are counted likewise. A percentage is null where the mean size is within the margin. Agreement between methods doesn't show that they're right.", "quantities": [{"quantity": "the least kick that takes it off, in eV", "methods_and_checks": ["Molecular dynamics in r²SCAN in VASP, on few k-points, with each threshold found to within 3%. Where surfaces are compared, each has one site, chosen for its few bonds to the host, and beside a foreign atom if any is. It needn't be the easiest site. A group's atoms all get the same velocity, and the threshold for a recoil of just one of them could be quite different. A sample was searched again in other functionals. Three thresholds in r²SCAN were checked against electron-beam damage. A threshold's largest part is the energy to free an atom, which was checked by 24 elements' cohesive energies, without zero-point or spin–orbit terms. In r²SCAN those are a mean of 0.36 eV (6%) off, and the differences between elements 0.51 eV (25%), of which 94% have the right sign. The three thresholds meet the marks that were set beforehand, but those differences miss theirs, of 20%, so a comparison between elemental solids is rough."], "members": [{"member": "none: Si from atom 49, with 3 bonds to Si", "note": "After a weaker kick it comes back while moving fast sideways, and might then bounce off.", "r²SCAN": 8.03}, {"member": "1 in the cell, or 0.8 per nm²: SiCl from atom 66, with 3 bonds to Si", "r²SCAN": 8.94}, {"member": "2 in the cell, or 1.7 per nm²: SiCl from atom 65, with 3 bonds to Si", "note": "After a weaker kick it comes back while moving fast sideways, and might then bounce off.", "r²SCAN": 9.18}, {"member": "4 in the cell, or 3.4 per nm²: SiCl from atom 64, with 3 bonds to Si", "r²SCAN": 9.72}, {"member": "6 in the cell, or 5.1 per nm²: SiHCl from atom 67, with 2 bonds to Si", "r²SCAN": 5.89}, {"member": "8 in the cell, or 6.8 per nm²: SiCl₃ from atom 49, with 1 bond to Si", "r²SCAN": 4.29}]}, {"quantity": "the frozen removal energy, in eV", "methods_and_checks": ["In VASP, on few k-points. The energy to take the kicked atoms far away with every atom frozen, theirs and the slab's, as single points on the r²SCAN structure. The slab and the free atoms are each neutral, and each the lowest that a few starting spins led to. The other methods start from r²SCAN's electronic states, and only rVV10 has long-range dispersion. Nothing relaxes, so it's more than a desorption energy. It can't be measured."], "members": [{"member": "none: Si from atom 49, with 3 bonds to Si", "r²SCAN": 6.34, "r²SCAN+rVV10": 6.47, "PBEsol": 6.44, "RPBE": 5.76, "HSE06": 6.47}, {"member": "1 in the cell, or 0.8 per nm²: SiCl from atom 66, with 3 bonds to Si", "r²SCAN": 6.35, "r²SCAN+rVV10": 6.56, "PBEsol": 6.3, "RPBE": 5.56, "HSE06": 6.42}, {"member": "2 in the cell, or 1.7 per nm²: SiCl from atom 65, with 3 bonds to Si", "r²SCAN": 6.15, "r²SCAN+rVV10": 6.37, "PBEsol": 6.04, "RPBE": 5.31, "HSE06": 6.3}, {"member": "4 in the cell, or 3.4 per nm²: SiCl from atom 64, with 3 bonds to Si", "r²SCAN": 6.29, "r²SCAN+rVV10": 6.53, "PBEsol": 6.25, "RPBE": 5.49, "HSE06": 6.34}, {"member": "6 in the cell, or 5.1 per nm²: SiHCl from atom 67, with 2 bonds to Si", "r²SCAN": 4.34, "r²SCAN+rVV10": 4.63, "PBEsol": 4.3, "RPBE": 3.49, "HSE06": 4.27}, {"member": "8 in the cell, or 6.8 per nm²: SiCl₃ from atom 49, with 1 bond to Si", "r²SCAN": 2.89, "r²SCAN+rVV10": 3.24, "PBEsol": 2.99, "RPBE": 2.37, "HSE06": 2.83}], "agreement": {"margin": 0.1, "all methods": {"on_each_member's_sign": {"agree": 6, "disagree": 0}, "on_each_pair's_order": {"agree": 10, "disagree": 0, "too_close_to_tell": 5}}, "r²SCAN+rVV10 against r²SCAN": {"on_each_member's_sign": {"agree": 6, "disagree": 0}, "on_each_pair's_order": {"agree": 11, "disagree": 0, "too_close_to_tell": 4}, "mean_difference": 0.24, "mean_absolute_difference_as_percent_of_the_mean_size": 4.4, "mean_absolute_difference_in_changes_between_members_as_percent_of_their_mean_size": 5.8}, "PBEsol against r²SCAN": {"on_each_member's_sign": {"agree": 6, "disagree": 0}, "on_each_pair's_order": {"agree": 12, "disagree": 0, "too_close_to_tell": 3}, "mean_difference": -0.00667, "mean_absolute_difference_as_percent_of_the_mean_size": 1.4, "mean_absolute_difference_in_changes_between_members_as_percent_of_their_mean_size": 6.4}, "RPBE against r²SCAN": {"on_each_member's_sign": {"agree": 6, "disagree": 0}, "on_each_pair's_order": {"agree": 12, "disagree": 0, "too_close_to_tell": 3}, "mean_difference": -0.73, "mean_absolute_difference_as_percent_of_the_mean_size": 13.5, "mean_absolute_difference_in_changes_between_members_as_percent_of_their_mean_size": 10.4}, "HSE06 against r²SCAN": {"on_each_member's_sign": {"agree": 6, "disagree": 0}, "on_each_pair's_order": {"agree": 11, "disagree": 0, "too_close_to_tell": 4}, "mean_difference": 0.045, "mean_absolute_difference_as_percent_of_the_mean_size": 1.6, "mean_absolute_difference_in_changes_between_members_as_percent_of_their_mean_size": 7.2}}}]}